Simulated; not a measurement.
{"formula": "V2(PO4)(P2O7)", "space_group": "P-1", "property": "orbital make-up of the electronic states", "method": {"name": "r²SCAN+U (U = 1 eV on V), with Löwdin's projections of the states", "program": "our DFT code", "known_error": "In our tests on eleven compounds of Cr to Ni, VASP's U, which acts on other orbitals than our DFT code's, gave the d states 1 to 9 points more of the valence edge, in one made the lowest empty state another band's, and moved the d states' centre up by up to 0.4 eV and the anion's p down by up to 0.6 in the five where those were compared, while another choice of orbitals often changes a share by 10 to 60% of itself."}, "notes": ["Our DFT code projects the states on free atoms' orbitals, made orthogonal by Löwdin's method, and our own script averages over energy, so counts and shares are approximate.", "A shell's centre is the mean energy of the middle 80% of its filled states, over all its element's atoms, and its marks are the means around their 10% and 90% points. Its count includes its share of the bonds, so a formally empty shell has one too.", "What a shell has below the lowest energy that is counted, as in the 2s bands of N, O and F, is left out, so its count can be short.", "Energies are from the valence-band top, and states are counted down to −12 eV. A shell may have gaps between its marks, so its centre is a mean and needn't be a level. Weight in a distant band can pull a mark far out, and the centre too.", "The U lowers the filled states of the shell that it acts on and raises the empty ones, so these figures depend on its size.", "The shares of the highest filled and the lowest empty state are means over any states that are degenerate with them. Those within 0.3 eV can differ, since a flatter band nearby can outweigh that state.", "The rest of the states lies in shells that aren't named, such as most elements' outer s, or in no orbital, as between the atoms. Most metals' empty p shells aren't projected on, so their neighbours' counts and shares take in part of that weight.", "The remaining notes are on the crystal's structure and ground state.", "In our tests on oxides, the gap in r²SCAN with a U missed measured ones by 0.5 eV on average, and was about as often too wide as too narrow.", "r²SCAN+U can choose the wrong magnetic order, or give one to a crystal that really has none.", "With a U, an order of the d orbitals can distort a crystal far more than it really does."], "caution": "The crystal's structure or ground state is in some doubt; see the notes after the results.", "values": {"filled_shells": {"V 3d": {"electrons_per_atom": 3.0, "centre_eV": -3.45, "lower_mark_eV": -8.0, "upper_mark_eV": -0.2}, "P 3p": {"electrons_per_atom": 1.0, "centre_eV": -7.09, "lower_mark_eV": -9.8, "upper_mark_eV": -3.9}, "O 2p": {"electrons_per_atom": 5.0, "centre_eV": -4.81, "lower_mark_eV": -8.4, "upper_mark_eV": -2.4}}, "shares_within_0.3_eV_of_the_valence_band_top_percent": {"V 3d": 77, "O 2p": 20, "P 3p": 1, "the rest": 2}, "shares_within_0.3_eV_of_the_conduction_band_bottom_percent": {"V 3d": 75, "O 2p": 21, "P 3p": 2, "the rest": 2}, "shares_of_the_highest_filled_state_percent": {"V 3d": 73, "O 2p": 24, "P 3p": 1, "the rest": 2}, "shares_of_the_lowest_empty_state_percent": {"V 3d": 78, "O 2p": 17, "P 3p": 2, "the rest": 2}, "other_spins_edge_below_the_valence_band_top_eV": 1.82, "other_spins_edge_above_the_conduction_band_bottom_eV": 1.01, "top_and_bottom_have_opposite_spins": false}, "structure": {"cell": {"a": 7.157, "b": 7.18, "c": 8.823, "alpha": 70.61, "beta": 71.27, "gamma": 71.92}, "sites": [["V", "2i", 0.1096, 0.1418, 0.036], ["V", "2i", 0.3679, 0.3871, 0.4585], ["P", "2i", 0.0401, 0.4567, 0.2532], ["P", "2i", 0.3237, 0.9503, 0.7115], ["P", "2i", 0.4578, 0.8336, 0.2093], ["O", "2i", 0.0108, 0.6415, 0.0988], ["O", "2i", 0.0519, 0.2661, 0.2058], ["O", "2i", 0.1399, 0.5172, 0.6029], ["O", "2i", 0.1471, 0.9666, 0.8713], ["O", "2i", 0.2361, 0.4542, 0.2852], ["O", "2i", 0.2555, 0.8973, 0.164], ["O", "2i", 0.2783, 0.125, 0.5677], ["O", "2i", 0.3657, 0.222, 0.9316], ["O", "2i", 0.3808, 0.7432, 0.6829], ["O", "2i", 0.4618, 0.6644, 0.3702], ["O", "2i", 0.4865, 0.0269, 0.2418]], "relaxed_in": "r²SCAN+U (U = 1 eV on V)", "starting_structure": "a calculated one from the Materials Project"}, "ground_state": {"method": "r²SCAN+U", "program": "our DFT code", "energy_above_hull_meV_per_atom": 8, "magnetic_order": "ferromagnetic", "kind_of_order_is_decided_in_this_method": false}, "notes_on_the_results": {"notes": ["The remaining notes are on the crystal's structure and ground state.", "The crystal's relaxation began in space group C2/c with 32 atoms in the primitive cell, and didn't keep that symmetry.", "The magnetic order is undecided, since an order that lay near or below parallel spins in rougher runs has no final run on this structure.", "The electrons with a U may settle in several states, and this is the lowest that a search found in this cell."]}, "run_times": {"this_property": ["Our DFT code, r²SCAN+U single point with density of states (32 atoms, 100 k-points, 567-point k-mesh for the density of states, spin-polarised): 5.2 min on 16 vCPUs (AMD EPYC)."]}}